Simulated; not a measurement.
{"formula": "Y3Ni7Cu2", "space_group": "R-3m", "property": "relaxed structure and formation energy", "method": {"name": "r²SCAN", "program": "dft", "known_error": "On alloys and other crystals with few anions or none in our tests, it missed measured formation enthalpies by 0.05 eV per atom and volumes by 1.5% on average. Its competing phases and elements may have used any of our builds. Put on one zero, their energies agreed within 0.13 meV per atom in nine of ten, but about one magnetic run in fifty ended in another state."}, "notes": ["A learned potential took the relaxation's first steps, and DFT finished it. No distortion of lower symmetry was looked for, except any that an order of spins or orbitals brings, so the crystal may be unstable against one.", "The hull is built from a list of measured and predicted phases of these elements, in the same method. Most of those were relaxed by a learned potential and then loosely by DFT, which in a few left the potential's cell as it was.", "In our tests the cohesive energies of 22 transition metals missed by 0.4 eV per atom on average, and a compound carries its elements' errors in proportion.", "The states at the Fermi level are averaged over about 0.1 eV.", "A label such as Y1 counts that element's sites, in the structure's order.", "The formation energy is relative to hcp Y (ferromagnetic in r²SCAN, unlike the real metal; the moments lower that metal by about 40 meV per Y atom), ferromagnetic fcc Ni and fcc Cu.", "Our list of phases has no other structure of this formula, so none was compared."], "structure": {"cell": {"a": 4.974, "c": 24.071}, "sites": [["Y", "3a", 0, 0, 0], ["Y", "6c", 0, 0, 0.1392], ["Ni", "3b", 0, 0, 0.5], ["Ni", "18h", 0.1662, 0.8338, 0.2506], ["Cu", "6c", 0, 0, 0.3335]], "relaxed_in": "r²SCAN", "before_relaxation": {"source": "a calculated one from the Alexandria database", "space_group": "R-3m", "cell": {"a": 5.022, "c": 24.351}, "sites": [["Y", "3a", 0, 0, 0], ["Y", "6c", 0, 0, 0.1392], ["Ni", "3b", 0, 0, 0.5], ["Ni", "18h", 0.166, 0.834, 0.2504], ["Cu", "6c", 0, 0, 0.3335]]}}, "values": {"formation_energy_eV_per_atom": -0.337, "energy_above_hull_meV_per_atom": 0, "cohesive_energy_eV_per_atom": 4.73, "band_gap_eV": 0.0, "states_at_fermi_level_per_eV_per_atom": 0.66, "unenhanced_sommerfeld_coefficient_mJ_per_K2_per_mol_of_atoms": 1.56, "density_g_per_cm3": 7.77, "volume_Å3_per_atom": 14.33, "magnetic_order": "none", "dimensions_of_bonding": 3, "is_polar": false, "nearest_neighbours_Å": {"Ni–Cu": 2.45, "Ni–Ni": 2.48, "Y–Ni": 2.83, "Y–Cu": 2.87}, "neighbours": {"Y1": "6 Cu at 2.87 Å, 12 Ni at 3.19 Å and 2 Y at 3.35 Å", "Y2": "12 Ni (6 at 2.83, 3 at 2.95 and 3 at 3.04 Å) and 4 Y (3 at 3.16 and 1 at 3.35 Å)", "Ni1": "6 Ni at 2.48 Å and 6 Y at 2.95 Å [icosahedron]", "Ni2": "2 Cu at 2.45 and 2.46 Å, 5 Ni (3 at 2.48 and 2 at 2.49 Å) and 5 Y (2 at 2.83, 1 at 3.04 and 2 at 3.19 Å) [icosahedron]", "Cu": "6 Ni (3 at 2.45 and 3 at 2.46 Å), 3 Y at 2.87 Å and 3 Cu at 2.87 Å"}, "lowest_mixture_of_other_formulas": [{"formula": "YNi2Cu", "space_group": "R-3m", "share_of_atoms": 0.667, "formation_energy_eV_per_atom": -0.316, "structure_is_from": "Alexandria"}, {"formula": "YNi3", "space_group": "R-3m", "share_of_atoms": 0.333, "formation_energy_eV_per_atom": -0.349, "structure_is_from": "the Materials Project"}], "energy_above_that_mixture_meV_per_atom": -10}, "notes_on_the_results": {"notes": ["The relaxed crystal is itself among the listed phases, one from Alexandria.", "No lower state came from starting with parallel or opposed spins."]}, "run_times": {"relaxation_and_ground_state": ["The learned potential PET-OMat, first guess at the structure, which DFT may not use (12 atoms): 12 s on 4 vCPUs (AMD EPYC).", "r²SCAN single point, 8 runs (12 atoms): from 12 s (196 k-points, light settings) to 30 s (196 k-points, spin-polarised, light settings) on 4 vCPUs (AMD EPYC), summing to 2.9 min.", "r²SCAN single point, 3 runs (spin-polarised, light settings): from 10 s (12 atoms, 196 k-points) to 19 s (24 atoms, 98 k-points) on 16 vCPUs (AMD EPYC), summing to 48 s.", "r²SCAN relaxation (12 atoms, 256 k-points, 5 steps): 12 s on 16 vCPUs (Intel Xeon).", "r²SCAN single point with band energies (12 atoms, 256 k-points, bands at 150 k-points): 14 s on 16 vCPUs (AMD EPYC).", "Together these used 32 vCPU-minutes."]}}